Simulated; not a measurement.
{"material": "amorphous SiO₂/largely crystalline HfO₂ with an oxide layer of 50% Gd and 50% La, at 10.9×10¹⁴ cations/cm²", "family": "thinner and thicker dipole layers between amorphous silica and largely crystalline hafnia", "design": {"dopant": "Gd", "codopant": "La", "share": 50, "cations": 12}, "added_cations_1e14_per_cm2": {"Gd": 5.44, "La": 5.44}, "method": "Learned potentials made this structure. NEP89 quenched the two films, and PET-MAD relaxed them, and then, with every mass set to 25 u, melted the middle of the stack at 5000 K, held it at 3200 K for 4.5 ps, cooled it to 1400 K in 9 ps and then to 100 K, and relaxed it. r²SCAN in VASP at 420 eV (PAW, Γ point, dipole correction) then relaxed it for up to 12 steps, towards 0.12 eV/Å. Atoms tagged 0 stayed where the potentials put them, and those tagged 2 moved as one body. A threshold shift is the vacuum step of a blank, which is the same stack with a layer of HfO₂, less this stack's. The learned potential is poor for open 4f shells, so it melted Y in place of Gd, and only the DFT relaxation tells the two apart. There Gd is trivalent, with its 4f electrons held in the core, so their levels are left out of the gap. Our DFT code has no PAW file of Eu, Gd or Yb with 4f in the core, so VASP calculated these cells. The undoped ones are our DFT code's. The blank's layer has as many cations as this one. What HSE06 adds to the blank is taken from a blank with eight. No cell was tested for whether bonds still join the silica to the hafnia.", "check_against_measurements": "At this dose the method failed its check. With La, Al and Y, mean shifts from the blank were 0.37 V off, where predicting no shift gives 0.29, though the three came out in the measured order. From the stack with no layer, which wasn't the check's zero, they were 0.20 V off. The measured values were interpolated or scaled from other doses, and the other elements and quantities are unchecked at this one. Measured with Gd alone, in other stacks: about −0.35 V from a cap of unknown dose, though +0.11 V without the gate's silicon overlayer (Caraveo-Frescas et al., Applied Physics Letters, 2012). Measured with La alone, in other stacks: −55 mV for each 10¹⁴/cm² (Suarez-Segovia et al., IEEE Electron Device Letters), and −0.35 V from a cap of unknown dose (Sato et al., VLSI Symposium 2008).", "limits": "There is no silicon channel, gate metal or fixed charge, and the layer was put at the interface by hand. The potentials have no explicit long-range electrostatics. PET-MAD's energies favour large dipoles more than r²SCAN's do, so it probably exaggerates differences between layers. The slab's free faces can set its gap. The melt's height is fixed by an assumed volume for each oxide, which the added thickness mostly repeats.", "note": "This is one small glass. Its step scatters from glass to glass by 0.6 to 1.2 V, depending on the layer, so only the mean of many is a prediction. A state's shares are of its weight inside VASP's PAW spheres, and another division would give other shares.", "zero_of_the_shifts": "The blank only adds HfO₂ to HfO₂, which should shift nothing, yet its vacuum step lies 0.41 ± 0.05 V from that of the stack with no layer, for an unknown cause. So the zero of these shifts is unsure by about that much, and those from the blank were mostly more negative than the measured ones.", "threshold_shift_of_all_cells_V": {"mean": -0.717, "standard_error": 0.077, "cells": 127, "mean_from_the_stack_with_no_layer": -0.307}, "r2SCAN": {"vacuum_step_hafnia_less_silica_eV": -1.412, "slab_gap_eV": 4.047, "highest_filled_state_shares": {"O": 0.83, "Si": 0.0, "Hf": 0.01, "Gd": 0.07, "La": 0.09}, "lowest_empty_state_shares": {"O": 0.14, "Si": 0.0, "Hf": 0.86, "Gd": 0.0, "La": 0.0}, "threshold_shift_V": -0.839, "largest_force_left_eV_per_angstrom": 0.193, "dopants": {"Gd": {"effective_coordination_number": 5.55, "oxygen_bond_angstrom": 2.302, "share_of_its_oxygens_on_Si": 0.27, "share_of_its_oxygens_on_Hf": 0.46}, "La": {"effective_coordination_number": 5.31, "oxygen_bond_angstrom": 2.418, "share_of_its_oxygens_on_Si": 0.44, "share_of_its_oxygens_on_Hf": 0.32}}, "Si_O_Si_bridges": 42, "oxygens_on_one_Si": 12, "O_O_bonds": 0}, "structure_from_the_learned_potentials": {"cell_angstrom": [10.5, 10.5, 31.0], "elements": "O O O O O Si Si Si Si O Si Si O O O O O O O O Si Si O O Si Si O O O O Si O O Si Si O O Si O O Si Si Si Si O Si O O O O O O Si Si O O O Si O O O O O Si O O O O O Si O O Hf O Hf Hf Hf Hf O O O O O O O O O O O Hf O O O O O O O O O O O O O O Hf Hf Hf O O O O O Hf Hf Hf O O O O O Hf Hf Hf Hf Hf Hf O Hf O Hf Hf O O O O O Hf Hf O O Hf O O O Gd La La Gd O O La Gd O O Gd O Gd O O La La O O O O La Gd O O O O O O O", "tags": "011010011110010011100101011000111100001111111011100001110000000000111001221111211121211221222121121212211212212121211212122122221122111121222112111111111111111111111111111111", "positions_angstrom": [[1.5, 6.109, 8.69], [8.639, 0.15, 12.497], [10.464, 8.095, 12.926], [9.453, 1.032, 5.363], [1.112, 5.817, 11.962], [4.208, 8.184, 6.368], [9.647, 2.476, 6.158], [2.134, 4.763, 12.658], [0.912, 7.425, 11.814], [3.958, 9.653, 10.742], [7.886, 5.088, 9.49], [3.072, 6.487, 8.557], [7.533, 4.379, 8.059], [2.58, 3.623, 11.599], [8.498, 3.562, 5.745], [2.8, 2.696, 7.682], [2.17, 1.559, 9.946], [1.94, 1.251, 12.613], [5.36, 7.725, 11.576], [9.347, 2.106, 7.721], [7.524, 4.675, 6.473], [7.389, 2.613, 17.325], [7.769, 8.031, 7.802], [4.635, 3.909, 14.864], [6.704, 9.218, 7.832], [0.047, 6.68, 9.029], [7.807, 8.659, 11.05], [3.265, 4.152, 5.598], [8.193, 6.123, 6.088], [9.105, 8.671, 5.562], [2.712, 2.004, 11.441], [9.726, 1.903, 14.711], [8.998, 0.39, 9.892], [7.268, 4.214, 12.224], [9.963, 10.041, 5.874], [0.976, 9.902, 5.355], [5.645, 8.907, 6.647], [2.952, 1.328, 8.547], [6.471, 0.41, 10.809], [4.315, 1.641, 11.352], [6.538, 7.832, 10.433], [3.807, 8.086, 11.108], [7.989, 10.312, 11.061], [4.936, 5.085, 13.762], [9.439, 5.569, 9.447], [2.338, 2.895, 6.126], [7.599, 3.77, 16.158], [3.574, 6.887, 10.036], [6.956, 6.379, 9.877], [3.351, 7.867, 7.721], [0.69, 3.065, 5.993], [9.98, 10.101, 7.497], [4.397, 5.188, 6.236], [4.886, 0.448, 10.4], [5.963, 8.812, 9.239], [8.246, 5.398, 12.8], [5.934, 4.643, 6.033], [2.359, 10.478, 5.97], [3.961, 5.355, 7.804], [3.424, 9.337, 5.548], [2.252, 0.192, 7.602], [2.692, 1.472, 5.376], [4.458, 0.77, 8.81], [8.807, 7.499, 6.695], [10.143, 7.243, 7.558], [4.354, 6.725, 5.621], [0.289, 7.677, 10.304], [7.693, 2.918, 13.101], [7.608, 3.988, 10.638], [9.003, 0.622, 8.278], [7.481, 0.161, 7.848], [2.43, 8.094, 11.999], [3.939, 5.033, 25.216], [5.089, 3.282, 25.641], [8.097, 8.55, 21.437], [5.632, 3.219, 20.15], [0.293, 6.802, 20.372], [0.237, 10.305, 20.411], [10.339, 3.292, 25.645], [4.614, 10.328, 18.149], [4.167, 8.461, 19.929], [1.553, 6.802, 22.018], [2.647, 3.29, 25.592], [4.253, 3.312, 21.791], [5.409, 5.033, 23.827], [7.133, 3.327, 21.733], [9.251, 10.165, 21.817], [5.408, 8.535, 23.825], [10.335, 10.291, 25.64], [5.366, 10.3, 20.146], [7.893, 10.289, 25.59], [7.935, 8.539, 23.633], [5.41, 1.536, 23.822], [4.113, 6.761, 21.692], [2.644, 10.287, 25.587], [6.735, 10.233, 21.969], [9.287, 6.877, 21.775], [2.688, 1.542, 23.632], [1.539, 10.324, 22.007], [2.686, 8.54, 23.628], [9.719, 4.929, 20.212], [5.086, 10.286, 25.637], [5.084, 6.784, 25.64], [2.146, 8.771, 17.267], [5.535, 6.858, 20.096], [1.274, 10.292, 24.114], [2.992, 1.596, 21.527], [7.937, 5.038, 23.635], [10.335, 6.788, 25.641], [1.886, 5.355, 19.92], [7.892, 6.792, 25.591], [7.081, 5.386, 19.724], [6.527, 3.286, 24.115], [8.088, 1.358, 21.523], [1.277, 3.292, 24.117], [6.848, 1.322, 19.972], [6.767, 6.821, 21.891], [7.939, 1.541, 23.634], [4.369, 1.677, 19.98], [7.896, 3.289, 25.592], [3.087, 5.01, 21.518], [3.936, 8.535, 25.213], [9.187, 8.538, 25.218], [8.109, 5.234, 21.43], [6.523, 6.785, 24.116], [9.19, 5.038, 25.219], [2.642, 6.79, 25.583], [3.942, 1.535, 25.216], [5.207, 7.087, 18.026], [2.584, 0.05, 18.012], [6.525, 10.287, 24.115], [0.158, 8.54, 23.828], [4.05, 10.293, 21.69], [4.538, 4.982, 19.872], [1.569, 8.533, 20.059], [0.42, 6.68, 18.259], [9.19, 1.541, 25.219], [2.936, 8.507, 21.56], [0.16, 1.544, 23.829], [2.688, 5.035, 23.63], [1.272, 6.789, 24.112], [6.015, 3.111, 18.082], [1.654, 3.268, 21.806], [0.158, 5.04, 23.826], [2.786, 6.9, 18.249], [6.483, 9.139, 17.018], [0.398, 10.396, 13.556], [7.688, 1.026, 14.338], [1.886, 1.176, 19.792], [6.753, 8.67, 19.851], [5.559, 5.187, 16.756], [9.523, 4.036, 14.061], [2.081, 1.247, 16.584], [10.028, 9.877, 15.614], [0.611, 3.292, 19.71], [9.55, 8.547, 19.863], [10.268, 8.59, 17.376], [3.44, 5.555, 13.234], [1.278, 4.086, 13.866], [2.445, 3.51, 15.846], [8.209, 7.404, 14.243], [3.249, 5.295, 16.943], [0.616, 3.507, 17.44], [9.537, 5.75, 15.313], [7.447, 1.126, 16.636], [9.202, 5.226, 17.507], [10.151, 1.472, 16.828], [0.244, 10.491, 18.343], [8.247, 7.62, 16.863], [8.748, 2.76, 18.198], [5.835, 6.2, 14.562], [6.978, 9.435, 14.846], [9.81, 1.726, 20.581], [5.709, 4.575, 12.426]]}, "structure_after_r2SCAN": {"cell_angstrom": [10.5, 10.5, 31.0], "elements": "O O O O O Si Si Si Si O Si Si O O O O O O O O Si Si O O Si Si O O O O Si O O Si Si O O Si O O Si Si Si Si O Si O O O O O O Si Si O O O Si O O O O O Si O O O O O Si O O Hf O Hf Hf Hf Hf O O O O O O O O O O O Hf O O O O O O O O O O O O O O Hf Hf Hf O O O O O Hf Hf Hf O O O O O Hf Hf Hf Hf Hf Hf O Hf O Hf Hf O O O O O Hf Hf O O Hf O O O Gd La La Gd O O La Gd O O Gd O Gd O O La La O O O O La Gd O O O O O O O", "tags": "011010011110010011100101011000111100001111111011100001110000000000111001221111211121211221222121121212211212212121211212122122221122111121222112111111111111111111111111111111", "positions_angstrom": [[1.5, 6.109, 8.69], [8.72, 0.078, 12.438], [10.472, 8.016, 12.861], [9.453, 1.032, 5.363], [1.203, 5.832, 11.816], [4.208, 8.184, 6.368], [9.647, 2.476, 6.158], [2.199, 4.783, 12.543], [0.947, 7.425, 11.734], [3.99, 9.679, 10.762], [7.908, 5.078, 9.477], [3.072, 6.487, 8.557], [7.533, 4.379, 8.059], [2.653, 3.666, 11.47], [8.498, 3.562, 5.745], [2.8, 2.696, 7.682], [2.188, 1.54, 9.961], [2.098, 1.349, 12.663], [5.366, 7.722, 11.567], [9.347, 2.106, 7.721], [7.524, 4.675, 6.473], [7.731, 2.425, 17.205], [7.769, 8.031, 7.802], [4.833, 3.781, 14.615], [6.704, 9.218, 7.832], [0.053, 6.692, 9.019], [7.829, 8.616, 11.0], [3.265, 4.152, 5.598], [8.193, 6.123, 6.088], [9.105, 8.671, 5.562], [2.796, 2.047, 11.412], [9.887, 1.73, 14.505], [9.028, 0.367, 9.878], [7.319, 4.142, 12.126], [9.963, 10.041, 5.874], [0.976, 9.902, 5.355], [5.645, 8.907, 6.647], [2.952, 1.328, 8.547], [6.512, 0.376, 10.79], [4.392, 1.683, 11.31], [6.536, 7.802, 10.414], [3.824, 8.108, 11.099], [8.021, 10.264, 11.029], [5.032, 5.058, 13.601], [9.447, 5.595, 9.453], [2.338, 2.895, 6.126], [7.915, 3.477, 15.926], [3.569, 6.906, 10.034], [6.948, 6.341, 9.879], [3.351, 7.867, 7.721], [0.69, 3.065, 5.993], [9.98, 10.101, 7.497], [4.397, 5.188, 6.236], [4.929, 0.458, 10.385], [5.955, 8.788, 9.227], [8.317, 5.306, 12.713], [5.934, 4.643, 6.033], [2.359, 10.478, 5.97], [3.961, 5.355, 7.804], [3.424, 9.337, 5.548], [2.252, 0.192, 7.602], [2.692, 1.472, 5.376], [4.458, 0.77, 8.81], [8.807, 7.499, 6.695], [10.143, 7.243, 7.558], [4.354, 6.725, 5.621], [0.308, 7.736, 10.25], [7.684, 2.833, 12.996], [7.691, 3.91, 10.559], [9.003, 0.622, 8.278], [7.481, 0.161, 7.848], [2.428, 8.15, 11.975], [4.423, 4.893, 24.94], [5.573, 3.142, 25.365], [8.529, 8.411, 21.164], [6.06, 3.054, 19.974], [0.723, 6.651, 20.156], [0.677, 10.153, 20.18], [10.822, 3.152, 25.369], [4.904, 10.211, 17.957], [4.645, 8.332, 19.721], [2.006, 6.668, 21.765], [3.13, 3.15, 25.316], [4.699, 3.161, 21.577], [5.893, 4.893, 23.551], [7.585, 3.194, 21.497], [9.685, 10.019, 21.552], [5.892, 8.395, 23.549], [10.819, 10.151, 25.364], [5.775, 10.166, 19.917], [8.377, 10.149, 25.315], [8.419, 8.399, 23.357], [5.894, 1.396, 23.546], [4.55, 6.612, 21.432], [3.128, 10.146, 25.312], [7.19, 10.088, 21.708], [9.717, 6.742, 21.524], [3.172, 1.402, 23.357], [1.99, 10.181, 21.749], [3.17, 8.4, 23.352], [10.165, 4.766, 20.042], [5.57, 10.145, 25.362], [5.567, 6.643, 25.364], [2.489, 8.592, 17.004], [5.962, 6.708, 19.858], [1.758, 10.152, 23.839], [3.426, 1.446, 21.274], [8.421, 4.898, 23.36], [10.818, 6.648, 25.365], [2.321, 5.208, 19.691], [8.376, 6.652, 25.315], [7.561, 5.296, 19.459], [7.011, 3.146, 23.839], [8.542, 1.211, 21.262], [1.761, 3.152, 23.841], [7.276, 1.186, 19.747], [7.209, 6.687, 21.636], [8.422, 1.401, 23.358], [4.817, 1.53, 19.788], [8.38, 3.149, 25.316], [3.545, 4.856, 21.262], [4.42, 8.394, 24.938], [9.671, 8.398, 24.943], [8.548, 5.104, 21.183], [7.007, 6.645, 23.84], [9.674, 4.898, 24.944], [3.126, 6.65, 25.308], [4.426, 1.395, 24.94], [5.541, 6.867, 17.805], [2.89, -0.125, 17.739], [7.009, 10.147, 23.839], [0.642, 8.4, 23.553], [4.485, 10.151, 21.454], [5.008, 4.818, 19.676], [2.009, 8.382, 19.809], [0.752, 6.48, 18.069], [9.674, 1.401, 24.944], [3.386, 8.362, 21.294], [0.644, 1.404, 23.553], [3.172, 4.895, 23.355], [1.756, 6.649, 23.836], [6.355, 2.952, 17.912], [2.118, 3.123, 21.556], [0.642, 4.899, 23.551], [3.154, 6.713, 18.007], [6.693, 8.915, 16.837], [0.532, 10.344, 13.378], [7.76, 0.966, 14.258], [2.333, 1.01, 19.537], [7.175, 8.526, 19.592], [5.827, 4.939, 16.53], [9.576, 3.922, 13.997], [2.381, 1.081, 16.327], [10.328, 9.751, 15.434], [1.039, 3.15, 19.42], [9.991, 8.396, 19.64], [10.587, 8.415, 17.157], [3.511, 5.54, 13.167], [1.342, 4.1, 13.735], [2.668, 3.317, 15.538], [8.398, 7.357, 14.089], [3.556, 5.012, 16.771], [0.89, 3.37, 17.14], [9.67, 5.684, 15.207], [7.818, 0.904, 16.607], [9.45, 5.116, 17.385], [10.41, 1.314, 16.63], [0.651, 10.33, 18.127], [8.51, 7.536, 16.724], [9.07, 2.685, 18.075], [5.932, 6.133, 14.441], [7.138, 9.327, 14.679], [10.262, 1.565, 20.336], [5.772, 4.598, 12.234]]}, "run_times": ["melt and quench of 2 cells with the learned potential PET-MAD, 64 runs (174 atoms): 2,532 to 4,941 s each on 4 vCPUs (AMD EPYC, Intel Xeon).", "r²SCAN relaxation in VASP, 127 runs (174 atoms): 2,236 to 8,205 s each on 16 vCPUs (AMD EPYC, Intel Xeon).", "HSE06 single point in VASP, 4 runs (174 atoms): 1,864 to 2,504 s each on 16 vCPUs (AMD EPYC, Intel Xeon)."]}